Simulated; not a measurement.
{"formula": "RhPdAl", "space_group": "I4mm", "property": "optical response and colour of a metal", "method": {"name": "r²SCAN", "program": "dft", "known_error": "In our tests on 21 metals, its reflectance near 633 nm missed the measured one by 4 percentage points in the median, but by 19 to 28 in copper, TiN and AuAl₂, and in an earlier test by 38 in VN."}, "notes": ["The spectrum is that of independent particles, without local fields or spin–orbit coupling. The free electrons' damping isn't calculated, but taken as 0.1 eV. The transitions between bands are smeared by 0.1 eV, and their lifetimes, which would smooth peaks and dips, are left out.", "A reflectance is a flat surface's at normal incidence, and the colour is that of its mirror reflection in daylight. They and ε are means over polarisations. The film is free-standing and has that mean ε, and the sunlight is AM1.5G. The sphere is far smaller than the wavelength, and a value for a range is a mean over photon energy.", "The lowest plasmon is taken as the first energy at which ε₁ rises through zero with an ε₂ under 2, or under 5 if that zero is sharp. The strongest peak of energy loss can lie far higher. Over 8 eV ε₁ often grazes zero, so the plasmon can be many eV wide, and another zero could have counted. Its energy hasn't been tested against measurement."], "values": {"unscreened_plasma_energy_of_free_electrons_eV": 6.1, "least_unscreened_plasma_energy_over_polarisations_eV": 5.65, "polarisation_of_plasmon_and_onset": "across c", "lowest_plasmon_eV": 17.76, "interband_onset_eV": null, "reflectance_percent": {"450 nm": 49, "550 nm": 63, "633 nm": 63, "650 nm": 62}, "permittivity_at_633_nm": {"ε1": -8.0, "ε2": 19}, "interband_ε2": {"0.5 eV": 32, "0.75 eV": 30, "1 eV": 29, "1.25 eV": 28, "1.5 eV": 23, "2 eV": 18, "3 eV": 9.3, "5 eV": 5.6}, "plasmonic_quality_−ε1/ε2_at_633_nm": 0.42, "colour_CIELAB": {"L*": 83, "a*": -3, "b*": 11, "C*": 12}, "sunlight_absorbed_by_an_opaque_piece_percent": 35, "daylight_through_a_10_nm_film_percent": 28, "width_of_hyperbolic_range_eV": 0.0, "absorption_of_a_small_sphere_in_water_um2_per_um3": {"400 to 700 nm": 21, "700 to 1350 nm": 5.1}, "mean_interband_ε2_from_800_to_2500_nm": 28}, "structure": {"cell": {"a": 2.887, "c": 10.035}, "sites": [["Rh", "2a", 0, 0, 0], ["Pd", "2a", 0, 0, 0.303], ["Al", "2a", 0, 0, 0.6441]], "relaxed_in": "r²SCAN", "starting_structure": "a calculated one from the Alexandria database"}, "ground_state": {"method": "r²SCAN", "program": "dft", "energy_above_hull_meV_per_atom": 84, "magnetic_order": "none"}, "notes_on_the_results": {"notes": ["The free electrons' plasma energy is 6.10 eV (6.3 across c and 5.7 along c). The plasmon is given for light polarised across c, where the crystal conducts best. That polarisation's ε₁ first rises through zero at 5.08 eV, but with an ε₂ of 4.6 that is too damped to count as a plasmon. With such a loss a zero counts only if its width is under a fifth of its energy, and this one's width is 3.28 eV. The lowest zero that is sharp, or has little loss, is the plasmon at 17.76 eV.", "Up to 8 eV, the mean ε₂ of the transitions between bands has a local peak of 5.5 at 7.0 eV. For light polarised across c, the ε₂ of the transitions between bands is already over 1 at 0.3 eV, the lowest energy that is looked at, so no onset is given. A clear window, in which it stays under 1 just above the plasmon, is looked for only where the plasmon lies under 5 eV.", "At 633 nm, by axis, ε is −11 + 18i across c and −1.1 + 19i along c. Depending on the polarisation, it reflects 67% across c and 54% along c, a contrast of 12 points by the unrounded values.", "The absorption of a small sphere of it in water has no strong, clear peak between 0.5 and 5 eV, but rises to 70 μm² per μm³ by 5 eV. The sphere's plasmon needs ε₁ near −3.5 and a small ε₂.", "From 5.10 eV to 6.73 eV, ε₁ is negative for one polarisation and positive for another, and that is the widest of several such stretches. But to count as hyperbolic it has to be larger in size than ε₂ in both, and no such range is 0.05 eV wide. Within that stretch it comes nearest at 6.32 eV, where ε is 1.3 + 4.0i across c and −1.1 + 4.8i along c."]}, "run_times": {"this_property": ["r²SCAN single point with independent-particle optics (3 atoms, 1,728 k-points, 44 bands, k·p interpolation between the k-points): 46 s on 4 vCPUs (AMD EPYC)."]}}